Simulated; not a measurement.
{"material": "amorphous SiO₂/largely crystalline HfO₂ with an oxide layer of 75% V and 25% Ti", "family": "dipole layers between amorphous silica and largely crystalline hafnia", "design": {"dopant": "V", "codopant": "Ti", "share": 25}, "added_cations_1e14_per_cm2": {"Ti": 1.81, "V": 5.44}, "method": "Learned potentials made this structure. NEP89 quenched the two films, and PET-MAD relaxed them, and then, with every mass set to 25 u, melted the middle of the stack at 5000 K, held it at 3200 K for 4.5 ps, cooled it to 1400 K in 9 ps and then to 100 K, and relaxed it. r²SCAN at 500 eV (PAW, Γ point, dipole correction) then relaxed it for up to 12 steps, towards 0.12 eV/Å. Atoms tagged 0 stayed where the potentials put them, and those tagged 2 moved as one body. The undoped stacks' and crystalline oxides' values were calculated beforehand in the DFT code, with the same PAW files. A threshold shift is the vacuum step of a blank, which is the same stack with a layer of HfO₂, less this stack's.", "check_against_measurements": "This method missed its check: for six elements, differences between mean shifts were 0.32 V off, where 0.25 was allowed and predicting no change gives 0.44. That supports a large change's direction, and not its size. The other quantities are unchecked. Measured with Ti alone, in other stacks: about +0.25 V for 1 nm of its oxide (Maeng et al., Applied Physics Letters 96, 082905, 2010). No measured shift was compared for V.", "limits": "There is no silicon channel, gate metal or fixed charge, and the layer was put at the interface by hand. The potentials have no explicit long-range electrostatics. PET-MAD's energies favour large dipoles more than r²SCAN's do, so it probably exaggerates differences between layers. The slab's free faces can set its gap. The melt's height is fixed by an assumed volume for each oxide, which the added thickness mostly repeats.", "note": "This is one small glass. Its step scatters from glass to glass by 0.6 to 1.2 V, depending on the layer, so only the mean of many is a prediction. A state's shares are as the DFT code divides it among the atoms, and another division would give other shares.", "zero_of_the_shifts": "The blank only adds HfO₂ to HfO₂, which should shift nothing, yet its vacuum step lies 0.26 ± 0.05 V from that of the stack with no layer, for an unknown cause. So the zero of these shifts is unsure by about that much, and those from the blank were mostly more negative than the measured ones. This layer's mean shift is negative from the blank and positive from the stack with no layer, so the calculation doesn't show which way it moves a threshold.", "threshold_shift_of_all_cells_V": {"mean": -0.222, "standard_error": 0.061, "cells": 125, "mean_from_the_stack_with_no_layer": 0.061}, "r2SCAN": {"vacuum_step_hafnia_less_silica_eV": -0.698, "slab_gap_eV": 2.053, "highest_filled_state_shares": {"O": 0.96, "Si": 0.0, "Hf": 0.04, "V": 0.0, "Ti": 0.0}, "lowest_empty_state_shares": {"O": 0.25, "Si": 0.0, "Hf": 0.04, "V": 0.58, "Ti": 0.13}, "threshold_shift_V": -0.928, "largest_force_left_eV_per_angstrom": 0.087, "dopants": {"Ti": {"effective_coordination_number": 4.54, "oxygen_bond_angstrom": 1.878, "share_of_its_oxygens_on_Si": 0.11, "share_of_its_oxygens_on_Hf": 0.78}, "V": {"effective_coordination_number": 3.87, "oxygen_bond_angstrom": 1.711, "share_of_its_oxygens_on_Si": 0.17, "share_of_its_oxygens_on_Hf": 0.67}}, "Si_O_Si_bridges": 44, "oxygens_on_one_Si": 8, "O_O_bonds": 0}, "structure_from_the_learned_potentials": {"cell_angstrom": [10.5, 10.5, 30.0], "elements": "O Si O O O O O O O O O O O Si Si Si O O Si Si O O O O Si Si O Si Si O Si O Si O O O O Si O Si Si O O O Si O O O O O Si O O O O O O O Si O Si O Si O O Si Si Si Si O O O O Hf O O O Hf O O O Hf O O Hf O O Hf Hf O O Hf O O O O Hf O O O O Hf Hf O Hf O Hf Hf O Hf O O O Hf O O Hf O O Hf O O O Hf Hf O Hf O O O O Hf Hf O O Hf O O O O O Hf O O V O Ti O O O V O O O O Ti O O O O V O V O V V O O O O O", "tags": "100110001110111100110010000011100110110001111101011010011110000111001100121121222111221122211111122121222221211212221121221121112212211221112221111111111111111111111111111", "positions_angstrom": [[1.088, 9.013, 11.3], [8.002, 7.991, 6.185], [7.133, 3.147, 7.556], [7.927, 6.537, 9.632], [1.343, 6.576, 10.67], [8.863, 3.274, 5.648], [6.727, 7.056, 5.798], [1.797, 2.548, 8.635], [4.433, 6.776, 15.045], [5.602, 9.507, 19.642], [2.805, 7.356, 12.728], [3.029, 1.208, 6.721], [9.626, 0.003, 12.113], [5.112, 10.317, 12.249], [8.472, 3.716, 13.185], [2.17, 7.819, 11.284], [7.755, 9.486, 5.523], [6.931, 1.698, 5.299], [4.543, 4.606, 11.277], [2.371, 0.446, 13.354], [6.109, 5.636, 7.931], [7.339, 0.576, 7.659], [0.574, 4.361, 9.71], [2.779, 5.827, 8.536], [5.842, 5.8, 6.344], [6.678, 1.872, 8.426], [9.803, 2.257, 8.104], [6.895, 0.259, 6.1], [4.614, 8.928, 9.604], [9.57, 7.89, 12.604], [9.323, 6.557, 13.52], [10.271, 7.116, 8.316], [10.006, 3.238, 6.785], [1.337, 1.475, 12.67], [4.943, 3.058, 11.153], [5.298, 10.439, 6.103], [5.596, 5.522, 10.475], [6.368, 2.353, 11.41], [10.113, 4.796, 7.231], [2.876, 5.554, 6.937], [8.895, 7.682, 8.974], [7.054, 1.985, 9.984], [7.263, 3.446, 12.171], [5.385, 9.779, 10.743], [9.985, 9.037, 11.519], [9.516, 2.506, 13.028], [8.03, 8.326, 7.769], [3.017, 4.633, 10.793], [1.516, 6.285, 6.352], [3.524, 0.137, 12.263], [10.338, 1.47, 12.111], [4.183, 9.732, 8.268], [6.115, 1.088, 12.364], [0.881, 2.665, 6.136], [4.234, 6.1, 6.213], [9.239, 8.766, 10.118], [1.494, 9.645, 13.783], [3.342, 8.224, 10.283], [1.899, 5.31, 9.846], [3.01, 3.944, 6.743], [10.464, 6.344, 6.892], [6.355, 4.455, 5.528], [4.367, 0.51, 7.306], [9.101, 5.155, 12.762], [10.387, 1.956, 10.578], [6.333, 6.37, 9.331], [2.219, 2.569, 7.055], [7.271, 3.165, 5.943], [0.346, 2.783, 9.306], [5.655, 7.806, 9.16], [9.401, 7.14, 5.886], [5.075, 1.674, 8.209], [3.016, 5.455, 17.015], [9.148, 10.142, 24.273], [1.467, 5.473, 19.384], [0.514, 7.728, 20.924], [5.648, 8.678, 22.88], [7.968, 1.722, 19.137], [2.148, 0.901, 22.693], [2.149, 3.426, 22.882], [7.399, 0.935, 24.649], [0.209, 6.921, 18.99], [3.933, 0.767, 18.063], [6.54, 8.462, 16.03], [7.397, 7.559, 23.17], [3.896, 6.186, 24.641], [4.756, 3.834, 18.541], [4.342, 0.639, 19.893], [2.149, 10.143, 24.275], [3.899, 8.994, 24.701], [9.146, 0.895, 22.69], [5.454, 6.541, 20.331], [3.948, 7.694, 21.094], [2.342, 7.913, 18.616], [8.092, 10.436, 20.148], [7.431, 2.894, 17.395], [3.684, 7.49, 17.176], [3.898, 0.936, 24.645], [2.148, 8.676, 22.882], [8.818, 0.634, 17.658], [5.649, 6.152, 22.688], [2.224, 4.233, 20.699], [3.898, 2.311, 23.174], [9.148, 3.421, 22.885], [5.648, 4.895, 24.27], [7.395, 3.745, 24.7], [3.897, 7.562, 23.171], [8.195, 7.401, 16.53], [7.397, 8.993, 24.696], [0.652, 8.48, 15.058], [2.581, 10.392, 20.301], [0.4, 3.742, 24.7], [6.009, 1.791, 19.424], [5.649, 10.144, 24.273], [9.15, 8.672, 22.882], [0.396, 6.184, 24.65], [8.998, 4.441, 20.851], [5.087, 6.897, 18.433], [9.152, 6.145, 22.689], [2.272, 8.546, 20.528], [2.142, 6.15, 22.691], [3.899, 3.745, 24.699], [7.627, 2.78, 21.001], [2.719, 0.704, 16.578], [0.398, 7.556, 23.175], [7.848, 8.28, 18.391], [5.612, 3.48, 20.506], [7.483, 5.523, 16.905], [0.399, 8.992, 24.701], [7.398, 6.186, 24.641], [3.955, 9.341, 16.234], [2.148, 4.894, 24.273], [7.397, 2.308, 23.175], [1.315, 9.73, 16.49], [4.175, 4.992, 20.749], [0.399, 2.307, 23.174], [5.648, 3.428, 22.879], [1.95, 2.876, 19.275], [2.401, 5.048, 14.447], [10.385, 9.189, 18.658], [5.651, 0.902, 22.693], [9.148, 4.893, 24.273], [0.396, 0.933, 24.645], [4.62, 5.162, 12.815], [5.493, 9.578, 15.295], [0.35, 3.88, 21.328], [1.226, 5.61, 15.863], [7.151, 7.73, 20.959], [9.443, 9.158, 16.009], [9.529, 3.072, 19.18], [4.027, 4.014, 17.068], [7.977, 3.758, 14.736], [0.544, 4.184, 16.719], [5.986, 0.554, 15.591], [6.846, 5.068, 20.391], [0.61, 2.994, 18.147], [2.961, 2.808, 16.678], [3.058, 1.05, 14.665], [0.773, 1.316, 17.403], [9.217, 5.898, 19.597], [7.102, 4.025, 16.241], [10.232, 6.802, 16.953], [10.183, 10.17, 17.365], [3.923, 2.39, 21.036], [3.56, 6.138, 13.806], [7.234, 9.027, 19.787], [0.231, 6.49, 14.362], [2.06, 7.343, 15.836], [8.203, 6.897, 14.592], [5.422, 9.332, 13.499], [5.373, 4.03, 15.9]]}, "structure_after_r2SCAN": {"cell_angstrom": [10.5, 10.5, 30.0], "elements": "O Si O O O O O O O O O O O Si Si Si O O Si Si O O O O Si Si O Si Si O Si O Si O O O O Si O Si Si O O O Si O O O O O Si O O O O O O O Si O Si O Si O O Si Si Si Si O O O O Hf O O O Hf O O O Hf O O Hf O O Hf Hf O O Hf O O O O Hf O O O O Hf Hf O Hf O Hf Hf O Hf O O O Hf O O Hf O O Hf O O O Hf Hf O Hf O O O O Hf Hf O O Hf O O O O O Hf O O V O Ti O O O V O O O O Ti O O O O V O V O V V O O O O O", "tags": "100110001110111100110010000011100110110001111101011010011110000111001100121121222111221122211111122121222221211212221121221121112212211221112221111111111111111111111111111", "positions_angstrom": [[1.118, 9.063, 11.255], [8.002, 7.991, 6.185], [7.133, 3.147, 7.556], [7.935, 6.536, 9.632], [1.369, 6.606, 10.671], [8.863, 3.274, 5.648], [6.727, 7.056, 5.798], [1.797, 2.548, 8.635], [4.508, 6.973, 15.027], [5.755, 9.838, 19.678], [2.813, 7.431, 12.729], [3.029, 1.208, 6.721], [9.665, 0.051, 12.104], [5.162, 10.394, 12.231], [8.531, 3.79, 13.224], [2.189, 7.858, 11.275], [7.755, 9.486, 5.523], [6.931, 1.698, 5.299], [4.557, 4.656, 11.315], [2.43, 0.563, 13.343], [6.109, 5.636, 7.931], [7.339, 0.576, 7.659], [0.596, 4.384, 9.705], [2.779, 5.827, 8.536], [5.842, 5.8, 6.344], [6.678, 1.872, 8.426], [9.803, 2.257, 8.104], [6.895, 0.259, 6.1], [4.643, 8.948, 9.607], [9.639, 7.936, 12.575], [9.43, 6.666, 13.572], [10.271, 7.116, 8.316], [10.006, 3.238, 6.785], [1.372, 1.553, 12.636], [4.991, 3.116, 11.221], [5.298, 10.439, 6.103], [5.597, 5.553, 10.477], [6.428, 2.425, 11.424], [10.113, 4.796, 7.231], [2.876, 5.554, 6.937], [8.895, 7.682, 8.974], [7.061, 2.041, 9.976], [7.35, 3.512, 12.172], [5.41, 9.819, 10.734], [10.018, 9.086, 11.491], [9.561, 2.559, 13.074], [8.03, 8.326, 7.769], [3.036, 4.652, 10.811], [1.516, 6.285, 6.352], [3.589, 0.266, 12.253], [10.36, 1.529, 12.119], [4.183, 9.732, 8.268], [6.206, 1.13, 12.345], [0.881, 2.665, 6.136], [4.234, 6.1, 6.213], [9.246, 8.786, 10.105], [1.577, 9.742, 13.759], [3.378, 8.239, 10.285], [1.921, 5.329, 9.86], [3.01, 3.944, 6.743], [10.464, 6.344, 6.892], [6.355, 4.455, 5.528], [4.367, 0.51, 7.306], [9.178, 5.24, 12.862], [10.37, 2.017, 10.587], [6.34, 6.381, 9.327], [2.219, 2.569, 7.055], [7.271, 3.165, 5.943], [0.346, 2.808, 9.301], [5.685, 7.829, 9.158], [9.401, 7.14, 5.886], [5.075, 1.674, 8.209], [3.065, 5.71, 17.133], [9.269, 10.526, 24.34], [1.699, 6.035, 19.64], [0.579, 8.182, 20.977], [5.769, 9.063, 22.947], [8.076, 2.011, 19.198], [2.269, 1.286, 22.76], [2.27, 3.811, 22.948], [7.52, 1.32, 24.716], [0.315, 7.306, 19.089], [4.049, 1.022, 18.107], [6.648, 8.662, 16.04], [7.518, 7.944, 23.236], [4.018, 6.571, 24.708], [4.816, 4.105, 18.621], [4.466, 0.965, 19.936], [2.27, 10.528, 24.341], [4.02, 9.378, 24.768], [9.267, 1.28, 22.757], [5.564, 6.864, 20.414], [4.081, 8.059, 21.156], [2.45, 8.345, 18.646], [8.263, 10.73, 20.18], [7.472, 3.14, 17.451], [3.741, 7.749, 17.262], [4.02, 1.32, 24.712], [2.27, 9.061, 22.949], [8.987, 1.02, 17.67], [5.77, 6.537, 22.755], [2.352, 4.604, 20.775], [4.019, 2.696, 23.241], [9.269, 3.806, 22.952], [5.769, 5.28, 24.337], [7.516, 4.13, 24.767], [4.018, 7.947, 23.238], [8.308, 7.644, 16.584], [7.518, 9.378, 24.763], [0.716, 8.674, 15.106], [2.721, 10.73, 20.402], [0.52, 4.127, 24.767], [6.13, 2.11, 19.506], [5.77, 10.529, 24.34], [9.271, 9.057, 22.949], [0.516, 6.568, 24.717], [9.119, 4.738, 20.905], [5.156, 7.176, 18.507], [9.273, 6.53, 22.756], [2.391, 8.892, 20.604], [2.264, 6.535, 22.758], [4.02, 4.13, 24.766], [7.74, 3.098, 21.075], [2.855, 0.927, 16.593], [0.519, 7.941, 23.242], [7.943, 8.548, 18.428], [5.738, 3.802, 20.594], [7.656, 5.736, 16.936], [0.52, 9.377, 24.768], [7.519, 6.571, 24.708], [4.066, 9.562, 16.274], [2.269, 5.279, 24.34], [7.518, 2.693, 23.242], [1.394, 10.0, 16.437], [4.318, 5.322, 20.855], [0.52, 2.692, 23.241], [5.769, 3.812, 22.946], [2.038, 3.38, 19.223], [2.496, 5.22, 14.563], [10.463, 9.505, 18.656], [5.772, 1.286, 22.759], [9.269, 5.278, 24.34], [0.517, 1.318, 24.712], [4.642, 5.251, 12.836], [5.572, 9.734, 15.274], [0.476, 4.16, 21.35], [1.318, 5.85, 15.951], [7.275, 8.074, 21.022], [9.517, 9.417, 16.042], [9.612, 3.353, 19.261], [4.106, 4.281, 17.14], [8.01, 3.866, 14.767], [0.602, 4.43, 16.812], [6.067, 0.722, 15.486], [6.965, 5.392, 20.422], [0.654, 3.21, 18.183], [3.129, 3.03, 16.666], [3.092, 1.202, 14.65], [0.974, 1.536, 17.469], [9.386, 6.182, 19.641], [7.186, 4.26, 16.28], [10.368, 7.097, 17.003], [10.287, 10.468, 17.349], [4.021, 2.734, 21.076], [3.626, 6.274, 13.835], [7.372, 9.334, 19.828], [0.343, 6.64, 14.409], [2.155, 7.571, 15.882], [8.353, 7.097, 14.658], [5.443, 9.416, 13.495], [5.462, 4.368, 15.98]]}, "run_times": ["melt and quench of 2 cells with the learned potential PET-MAD, 64 runs (171 atoms): 2,806 to 5,474 s each on 4 vCPUs (AMD EPYC, Intel Xeon).", "r²SCAN relaxation, 127 runs (171 atoms): 115 to 875 s each on 16 vCPUs (AMD EPYC, Intel Xeon).", "HSE06 single point, 4 runs (171 atoms): 516 to 1,240 s each on 16 vCPUs (AMD EPYC, Intel Xeon)."]}